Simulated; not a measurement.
{"property": "migration barrier, by several methods", "host": "MoS2", "host_structure": "bulk 2H", "defect": "interstitial Ni", "charge": 0, "unpaired_electrons": 0, "definition": "The highest point of the lowest path that was found on which the guest can travel without end in at least one direction, counted from the defect's lowest form (a form is a relaxed local minimum), at a fixed charge and spin. As for diffusion in equilibrium, the path needn't pass through that form, though a guest that starts there has to get out of it first. The guest may take a host atom's site while that atom stays beside it (within 3.3 Å for the lowest form, unless the path has a lower one, and about 4.7 Å on the way, or 0.3 Å more in the larger cell). It leaves out the energy to form the defect, and any trapping at others. That path is r²SCAN's, for travel within the (0 0 1) plane. A rough first look in r²SCAN tried the charges +2, +1 and 0. This one was taken as the lowest of those over part of the gap. It needn't be the stable one at a given Fermi level.", "in_every_method": "The structures are r²SCAN's, in fixed supercells on the host's measured lattice (Physical Review B 65, 092105, 2002), and the other methods' values are at those. A method shares the doubts of those that it builds on. There is no zero-point, thermal or spin–orbit term, and the two functionals have no added dispersion term. The values are for supercells with no spin polarisation, and a state with opposite moments on two parts of the defect can be lower.", "check_against_measurements": "Only the two functionals were set against measurements of anything like this defect. The search can miss a lower form or path, which no later method would mend, and a measured barrier can include trapping or be along a harder direction.", "methods": [{"method": "r²SCAN", "program": "dft", "how": "Plane-wave PAW DFT, on the host's measured lattice (Physical Review B 65, 092105, 2002), with the supercell fixed and all atoms free, but for one far atom in each layer, whose two coordinates along the layer were fixed to keep the layers in register. Forms were relaxed from many starts and joined by climbing-image elastic bands, in r²SCAN at 420 eV, in 72 sites with one mean-value k-point. The search then went on from its low forms and hops in 192 sites with one mean-value k-point. In all it took 61 relaxations and 31 bands in r²SCAN. r²SCAN's barrier is from single points on the deciding structures, at 520 eV with 2×2×2 k-points. Those runs were made earlier, and aren't among the times below.", "known_error": "It missed 10 loosely measured barriers of interstitials, most in nitrides, by 0.43 eV on average (at worst 1.15 too low).", "barrier_eV": 1.15}, {"method": "HSE06", "program": "dft", "how": "r²SCAN's value, plus the change from r²SCAN to HSE06 in self-consistent single points, in 72 sites at 520 eV with one mean-value k-point.", "known_error": "With its own structures it did about as well as r²SCAN on those.", "barrier_eV": 1.16}, {"method": "RPA+ on r²SCAN's orbitals", "program": "dft", "how": "r²SCAN's value, plus the change from r²SCAN to exact exchange with random-phase correlation and a local short-range correction, evaluated once on r²SCAN's orbitals. That is for the whole cell of 72 sites at 500 eV, without the cores' correlation, at the one k-point (½, ½, 0).", "known_error": "It wasn't checked on this sort of defect, and was no nearer than r²SCAN to other guests' measured barriers. Another k-point moved its change by up to 0.24 eV in a test with a small gap, and by 0.03 or less in four others.", "barrier_eV": 1.04, "each_run_with_its_scf": ["32.6 minutes on 32 vCPUs, with 24 GiB", "27.1 minutes on 32 vCPUs, with 23 GiB"]}, {"method": "RPA+ on HSE06's orbitals", "program": "dft", "how": "HSE06's value, plus the change from HSE06 to exact exchange with random-phase correlation and a local short-range correction, evaluated once on HSE06's orbitals. That is for the whole cell of 72 sites at 500 eV, without the cores' correlation, at the one k-point (½, ½, 0).", "known_error": "It wasn't checked on this sort of defect, and was no nearer than r²SCAN to other guests' measured barriers. Other k-points moved its change by up to 0.05 eV in five hops in Si and Ge.", "doubts": ["Some of these results are doubtful; see the notes after them."], "barrier_eV": 1.06, "each_run_with_its_scf": ["34.5 minutes on 32 vCPUs, with 29 GiB", "31.2 minutes on 32 vCPUs, with 29 GiB"], "notes_on_the_results": {"doubts": ["The program warned of gap_may_close, as given below."]}}, {"method": "CCSD(T) embedded in RPA+", "program": "dft", "how": "The value in RPA+ on HSE06's orbitals, plus the change when coupled cluster with singles, doubles and perturbative triples replaces it for 64 electrons on and around 1 Ni, 4 S and 1 Mo, in the same cell and at the same k-point. It keeps about 8 to 11 virtual natural orbitals for each occupied one, with an MP2 correction for more. The rest of the crystal stays in RPA+.", "known_error": "It wasn't checked on this sort of defect, and was no nearer than r²SCAN to other guests' measured barriers. A larger region or more virtual orbitals moved it by up to 0.03 eV in five simple closed-shell hops.", "doubts": ["Some of these results are doubtful; see the notes after them."], "barrier_eV": 1.43, "each_run_with_its_scf_and_rpa": ["89.5 minutes on 32 vCPUs, with 42 GiB", "89.1 minutes on 32 vCPUs, with 42 GiB"], "notes_on_the_results": {"doubts": ["The region's orbitals weren't clearly set apart from the rest in both structures, so the two regions may not be alike.", "It changes RPA+ by unusually much, and no larger region or basis confirmed that.", "The program warned of embedding_orbital_count_uncertain and gap_may_close, as given below."]}}], "warnings_in_those_runs": {"gap_may_close": "In an SCF for embedding: The band gap may be spurious or overestimated because this calculation uses exact exchange with too few k-points.", "correlation_precision": "With these settings, the correlated method runs partly below double precision.", "embedding_orbital_count_uncertain": "The ccsd_t region doesn't have a well-defined number of occupied orbitals, so its energy can jump between runs."}, "structures": {"about": "r²SCAN's places in the smaller cell, in Å, of the atoms near the change, at the minimum and then at the saddle, where like atoms are paired by nearness. The saddle needn't lie beside the minimum, so the arrows needn't show a single hop, and an atom's periodic image may be nearer to the guest than the place that is shown. A star marks CCSD(T)'s region.", "unit_cell_ang": [[3.169, 0.0, 0.0], [-1.585, 2.744, 0.0], [0.0, 0.0, 12.324]], "supercell_ang": [[9.507, 5.489, 0.0], [0.0, -10.978, 0.0], [0.0, 0.0, -12.324]], "atoms": ["Ni* 0.00 0.00 0.00 → -1.10 -0.64 -0.34", "S* 0.00 0.00 -2.09 → -0.01 0.00 -2.07", "S* 0.00 -1.90 0.99 → 0.00 -1.88 1.00", "S* -1.64 0.96 0.99 → -1.63 0.94 1.00", "S* 1.64 0.96 0.99 → 1.59 0.92 1.01", "Mo* 0.00 0.01 2.57 → 0.00 0.00 2.56", "S -3.18 -1.82 1.03 → -3.16 -1.82 1.02", "S -1.58 -2.74 -2.06 → -1.59 -2.72 -2.06", "S -3.17 0.01 -2.06 → -3.15 -0.01 -2.06"]}, "run_times": ["r²SCAN single point, in the DFT code, 2 runs (73 atoms): 10 to 13 s each on 16 vCPUs (AMD EPYC).", "HSE06 single point, in the DFT code, 2 runs (73 atoms): 59 to 65 s each on 16 vCPUs (AMD EPYC).", "RPA+ single point on r²SCAN's orbitals, in the DFT code, 2 runs (73 atoms): 1,627 to 1,958 s each on 32 vCPUs (AMD EPYC).", "RPA+ single point on HSE06's orbitals, in the DFT code, 2 runs (73 atoms): 1,872 to 2,071 s each on 32 vCPUs (AMD EPYC).", "CCSD(T) within RPA+ single point on HSE06's orbitals, in the DFT code, 3 runs (73 atoms): 4,733 to 5,371 s each on 32 vCPUs (AMD EPYC)."]}